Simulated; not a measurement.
{"formula": "KNd(SO4)2", "space_group": "P-1", "property": "infrared spectrum", "method": {"name": "r²SCAN, from the harmonic vibrations at Γ and the Born charges", "program": "our DFT code", "known_error": "In our tests of r²SCAN on 200 measured infrared and Raman lines of 41 crystals, half of the frequencies were within 1.6% and nine in ten within 7%, soft ones worst, but no intensity was compared with a measurement; none of those tests used our PAW files with 4f in the core."}, "notes": ["By symmetry, the optical modes are 36Ag, seen in Raman spectra alone; and 33Au, seen in infrared spectra alone.", "Only a few kinds of bond are examined in naming a mode's motion, so it may also stretch others.", "The lines are at their harmonic, transverse frequencies. Stability away from Γ wasn't calculated. Intensities are areas, averaged over directions and for a mole of the formula as it's written. A relative one has the largest as 100, and is null where symmetry forbids the line. Only the main shares of the kinetic energy are given.", "The remaining notes are on the crystal's structure and ground state.", "Nd is calculated as trivalent, with its 4f electrons held in the core, so their moment and levels are left out. Its PAW file is pslibrary's, regenerated with an added f projector that was set by agreement with VASP.", "The gap in r²SCAN is usually too narrow, but the 4f levels that are left out, above all Pr's and Tb's, can really lie inside a wide gap, and make the real one narrower still."], "values": {"infrared_active_lines": 33, "strongest_line_cm-1": 1151, "its_intensity_km_per_mol": 1762, "total_intensity_km_per_mol": 7496, "highest_polar_longitudinal_frequency_cm-1": 1260, "lines": [{"frequency_cm-1": 65, "symmetry": "Ag", "relative_intensity": null, "raman_active": true, "kinetic_energy": "Nd 54%, K 22%, O 20%"}, {"frequency_cm-1": 85, "symmetry": "Ag", "relative_intensity": null, "raman_active": true, "kinetic_energy": "Nd 65%, O 25%"}, {"frequency_cm-1": 90, "symmetry": "Au", "relative_intensity": 2, "raman_active": false, "kinetic_energy": "K 85%"}, {"frequency_cm-1": 96, "symmetry": "Ag", "relative_intensity": null, "raman_active": true, "kinetic_energy": "O 48%, Nd 20%, K 17%"}, {"frequency_cm-1": 97, "symmetry": "Ag", "relative_intensity": null, "raman_active": true, "kinetic_energy": "K 68%, Nd 26%"}, {"frequency_cm-1": 98, "symmetry": "Au", "relative_intensity": 6, "raman_active": false, "kinetic_energy": "O 70%, Nd 16%"}, {"frequency_cm-1": 111, "symmetry": "Au", "relative_intensity": 1, "raman_active": false, "kinetic_energy": "O 53%, S 20%", "motion": "shifts SO₄ groups"}, {"frequency_cm-1": 115, "symmetry": "Ag", "relative_intensity": null, "raman_active": true, "kinetic_energy": "O 55%, K 31%"}, {"frequency_cm-1": 128, "symmetry": "Au", "relative_intensity": 1, "raman_active": false, "kinetic_energy": "O 49%, Nd 19%, K 18%"}, {"frequency_cm-1": 131, "symmetry": "Ag", "relative_intensity": null, "raman_active": true, "kinetic_energy": "O 45%, Nd 37%"}, {"frequency_cm-1": 137, "symmetry": "Au", "relative_intensity": 7, "raman_active": false, "kinetic_energy": "O 48%, Nd 38%"}, {"frequency_cm-1": 148, "symmetry": "Au", "relative_intensity": 4, "raman_active": false, "kinetic_energy": "O 60%, K 31%"}, {"frequency_cm-1": 151, "symmetry": "Ag", "relative_intensity": null, "raman_active": true, "kinetic_energy": "O 62%, K 28%"}, {"frequency_cm-1": 152, "symmetry": "Ag", "relative_intensity": null, "raman_active": true, "kinetic_energy": "O 53%, K 32%"}, {"frequency_cm-1": 156, "symmetry": "Au", "relative_intensity": 3, "raman_active": false, "kinetic_energy": "K 56%, O 32%"}, {"frequency_cm-1": 159, "symmetry": "Ag", "relative_intensity": null, "raman_active": true, "kinetic_energy": "O 54%, K 18%"}, {"frequency_cm-1": 165, "symmetry": "Au", "relative_intensity": 2, "raman_active": false, "kinetic_energy": "O 62%, K 22%"}, {"frequency_cm-1": 173, "symmetry": "Ag", "relative_intensity": null, "raman_active": true, "kinetic_energy": "O 66%, S 22%", "motion": "shifts SO₄ groups"}, {"frequency_cm-1": 175, "symmetry": "Au", "relative_intensity": 9, "raman_active": false, "kinetic_energy": "O 59%, Nd 33%"}, {"frequency_cm-1": 179, "symmetry": "Ag", "relative_intensity": null, "raman_active": true, "kinetic_energy": "O 64%, K 21%"}, {"frequency_cm-1": 192, "symmetry": "Ag", "relative_intensity": null, "raman_active": true, "kinetic_energy": "O 72%, S 24%", "motion": "shifts SO₄ groups"}, {"frequency_cm-1": 195, "symmetry": "Au", "relative_intensity": 4, "raman_active": false, "kinetic_energy": "O 65%, K 23%"}, {"frequency_cm-1": 200, "symmetry": "Ag", "relative_intensity": null, "raman_active": true, "kinetic_energy": "O 77%"}, {"frequency_cm-1": 204, "symmetry": "Ag", "relative_intensity": null, "raman_active": true, "kinetic_energy": "O 65%, S 23%", "motion": "shifts SO₄ groups"}, {"frequency_cm-1": 208, "symmetry": "Au", "relative_intensity": 3, "raman_active": false, "kinetic_energy": "O 78%"}, {"frequency_cm-1": 215, "symmetry": "Au", "relative_intensity": 9, "raman_active": false, "kinetic_energy": "O 74%, Nd 18%", "motion": "turns SO₄ groups"}, {"frequency_cm-1": 218, "symmetry": "Ag", "relative_intensity": null, "raman_active": true, "kinetic_energy": "O 60%, S 22%", "motion": "shifts SO₄ groups"}, {"frequency_cm-1": 220, "symmetry": "Au", "relative_intensity": 3, "raman_active": false, "kinetic_energy": "O 78%, S 16%"}, {"frequency_cm-1": 222, "symmetry": "Ag", "relative_intensity": null, "raman_active": true, "kinetic_energy": "O 56%, Nd 30%"}, {"frequency_cm-1": 230, "symmetry": "Au", "relative_intensity": 7, "raman_active": false, "kinetic_energy": "O 83%", "motion": "turns SO₄ groups"}, {"frequency_cm-1": 237, "symmetry": "Ag", "relative_intensity": null, "raman_active": true, "kinetic_energy": "O 83%", "motion": "turns SO₄ groups"}, {"frequency_cm-1": 254, "symmetry": "Ag", "relative_intensity": null, "raman_active": true, "kinetic_energy": "O 89%", "motion": "turns SO₄ groups"}, {"frequency_cm-1": 255, "symmetry": "Au", "relative_intensity": 1, "raman_active": false, "kinetic_energy": "O 86%", "motion": "turns SO₄ groups"}, {"frequency_cm-1": 432, "symmetry": "Ag", "relative_intensity": null, "raman_active": true, "kinetic_energy": "O 99%", "motion": "bends SO₄ groups"}, {"frequency_cm-1": 434, "symmetry": "Au", "relative_intensity": 0, "raman_active": false, "kinetic_energy": "O 99%", "motion": "bends SO₄ groups"}, {"frequency_cm-1": 442, "symmetry": "Ag", "relative_intensity": null, "raman_active": true, "kinetic_energy": "O 100%", "motion": "bends SO₄ groups"}, {"frequency_cm-1": 459, "symmetry": "Au", "relative_intensity": 0, "raman_active": false, "kinetic_energy": "O 100%", "motion": "bends SO₄ groups"}, {"frequency_cm-1": 467, "symmetry": "Ag", "relative_intensity": null, "raman_active": true, "kinetic_energy": "O 99%", "motion": "bends SO₄ groups"}, {"frequency_cm-1": 469, "symmetry": "Au", "relative_intensity": 0, "raman_active": false, "kinetic_energy": "O 98%", "motion": "bends SO₄ groups"}, {"frequency_cm-1": 474, "symmetry": "Ag", "relative_intensity": null, "raman_active": true, "kinetic_energy": "O 99%", "motion": "bends SO₄ groups"}, {"frequency_cm-1": 492, "symmetry": "Au", "relative_intensity": 0, "raman_active": false, "kinetic_energy": "O 98%", "motion": "bends SO₄ groups"}, {"frequency_cm-1": 587, "symmetry": "Au", "relative_intensity": 4, "raman_active": false, "kinetic_energy": "O 75%, S 25%", "motion": "bends SO₄ groups"}, {"frequency_cm-1": 594, "symmetry": "Ag", "relative_intensity": null, "raman_active": true, "kinetic_energy": "O 76%, S 24%", "motion": "bends SO₄ groups"}, {"frequency_cm-1": 596, "symmetry": "Au", "relative_intensity": 8, "raman_active": false, "kinetic_energy": "O 76%, S 24%", "motion": "bends SO₄ groups"}, {"frequency_cm-1": 600, "symmetry": "Au", "relative_intensity": 3, "raman_active": false, "kinetic_energy": "O 78%, S 22%", "motion": "bends SO₄ groups"}, {"frequency_cm-1": 609, "symmetry": "Ag", "relative_intensity": null, "raman_active": true, "kinetic_energy": "O 79%, S 21%", "motion": "bends SO₄ groups"}, {"frequency_cm-1": 611, "symmetry": "Au", "relative_intensity": 6, "raman_active": false, "kinetic_energy": "O 78%, S 22%", "motion": "bends SO₄ groups"}, {"frequency_cm-1": 616, "symmetry": "Ag", "relative_intensity": null, "raman_active": true, "kinetic_energy": "O 82%, S 18%", "motion": "bends SO₄ groups"}, {"frequency_cm-1": 623, "symmetry": "Ag", "relative_intensity": null, "raman_active": true, "kinetic_energy": "O 80%, S 19%", "motion": "bends SO₄ groups"}, {"frequency_cm-1": 637, "symmetry": "Au", "relative_intensity": 9, "raman_active": false, "kinetic_energy": "O 74%, S 26%", "motion": "bends SO₄ groups"}, {"frequency_cm-1": 642, "symmetry": "Ag", "relative_intensity": null, "raman_active": true, "kinetic_energy": "O 76%, S 24%", "motion": "bends SO₄ groups"}, {"frequency_cm-1": 651, "symmetry": "Au", "relative_intensity": 6, "raman_active": false, "kinetic_energy": "O 80%, S 20%", "motion": "bends SO₄ groups"}, {"frequency_cm-1": 655, "symmetry": "Ag", "relative_intensity": null, "raman_active": true, "kinetic_energy": "O 79%, S 21%", "motion": "bends SO₄ groups"}, {"frequency_cm-1": 989, "symmetry": "Au", "relative_intensity": 2, "raman_active": false, "kinetic_energy": "O 98%", "motion": "stretches S–O symmetrically"}, {"frequency_cm-1": 993, "symmetry": "Ag", "relative_intensity": null, "raman_active": true, "kinetic_energy": "O 99%", "motion": "stretches S–O symmetrically"}, {"frequency_cm-1": 996, "symmetry": "Au", "relative_intensity": 4, "raman_active": false, "kinetic_energy": "O 98%", "motion": "stretches S–O symmetrically"}, {"frequency_cm-1": 1004, "symmetry": "Ag", "relative_intensity": null, "raman_active": true, "kinetic_energy": "O 100%", "motion": "stretches S–O symmetrically"}, {"frequency_cm-1": 1063, "symmetry": "Au", "relative_intensity": 71, "raman_active": false, "kinetic_energy": "O 58%, S 42%", "motion": "stretches S–O antisymmetrically"}, {"frequency_cm-1": 1072, "symmetry": "Au", "relative_intensity": 37, "raman_active": false, "kinetic_energy": "O 56%, S 44%", "motion": "stretches S–O antisymmetrically"}, {"frequency_cm-1": 1080, "symmetry": "Ag", "relative_intensity": null, "raman_active": true, "kinetic_energy": "O 57%, S 43%", "motion": "stretches S–O antisymmetrically"}, {"frequency_cm-1": 1083, "symmetry": "Ag", "relative_intensity": null, "raman_active": true, "kinetic_energy": "O 56%, S 44%", "motion": "stretches S–O antisymmetrically"}, {"frequency_cm-1": 1097, "symmetry": "Au", "relative_intensity": 47, "raman_active": false, "kinetic_energy": "O 56%, S 44%", "motion": "stretches S–O antisymmetrically"}, {"frequency_cm-1": 1102, "symmetry": "Ag", "relative_intensity": null, "raman_active": true, "kinetic_energy": "O 55%, S 45%", "motion": "stretches S–O antisymmetrically"}, {"frequency_cm-1": 1107, "symmetry": "Au", "relative_intensity": 60, "raman_active": false, "kinetic_energy": "O 57%, S 43%", "motion": "stretches S–O antisymmetrically"}, {"frequency_cm-1": 1123, "symmetry": "Ag", "relative_intensity": null, "raman_active": true, "kinetic_energy": "O 56%, S 44%", "motion": "stretches S–O antisymmetrically"}, {"frequency_cm-1": 1146, "symmetry": "Ag", "relative_intensity": null, "raman_active": true, "kinetic_energy": "O 55%, S 45%", "motion": "stretches S–O antisymmetrically"}, {"frequency_cm-1": 1151, "symmetry": "Au", "relative_intensity": 100, "raman_active": false, "kinetic_energy": "O 56%, S 44%", "motion": "stretches S–O antisymmetrically"}, {"frequency_cm-1": 1156, "symmetry": "Ag", "relative_intensity": null, "raman_active": true, "kinetic_energy": "O 56%, S 44%", "motion": "stretches S–O antisymmetrically"}, {"frequency_cm-1": 1230, "symmetry": "Au", "relative_intensity": 4, "raman_active": false, "kinetic_energy": "O 56%, S 44%", "motion": "stretches S–O antisymmetrically"}]}, "structure": {"cell": {"a": 5.427, "b": 6.955, "c": 8.447, "alpha": 86.06, "beta": 88.56, "gamma": 88.26}, "sites": [["K", "2i", 0.2487, 0.1512, 0.3131], ["Nd", "2i", 0.185, 0.3187, 0.7961], ["S", "2i", 0.2581, 0.6731, 0.4309], ["S", "2i", 0.2788, 0.8014, 0.954], ["O", "2i", 0.037, 0.8061, 0.4248], ["O", "2i", 0.123, 0.6395, 0.9136], ["O", "2i", 0.164, 0.8783, 0.0978], ["O", "2i", 0.2225, 0.5359, 0.3069], ["O", "2i", 0.2758, 0.5773, 0.5904], ["O", "2i", 0.288, 0.9507, 0.8222], ["O", "2i", 0.4673, 0.2737, 0.0136], ["O", "2i", 0.4828, 0.7848, 0.3927]], "relaxed_in": "r²SCAN", "starting_structure": "a calculated one from the Materials Project"}, "ground_state": {"method": "r²SCAN", "program": "our DFT code", "energy_above_hull_meV_per_atom": 5, "magnetic_order_without_4f_moments": "none"}, "notes_on_the_results": {"notes": ["The Born charges, as means over directions and each element's atoms, are 1.25 for K, 4.11 for Nd, 3.67 for S and −1.59 for O. A line's dipole needn't follow from the mean Born charges, since their principal values run from 2.65 to 4.20 for S and from −3.03 to −0.80 for O.", "The remaining notes are on the crystal's structure and ground state.", "The crystal lies 5 meV per atom above another structure of this formula, a measured one (COD 1540153) in space group P2_1/c."]}, "run_times": {"this_property": ["Our DFT code, r²SCAN DFPT Γ-point phonons, permittivity and Born charges with their ground state (24 atoms, 36 k-points): 15 min on 16 vCPUs (AMD EPYC)."]}}